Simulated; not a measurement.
{"formula": "Rb2FeF5", "space_group": "Pnma", "property": "magnetic ground state among collinear orders", "method": {"name": "r²SCAN+U (U = 2.5 eV on Fe)", "program": "dft", "known_error": "On oxides and halides with a U in our tests, it told rightly whether a magnet has a net moment or is an antiferromagnet in 158 of 184, missed measured ordered moments by 0.3 μB on average, and gave an order to 10 of 11 that really have none. Its competing phases and elements may have used one too. Put on one zero, their energies agreed within 0.13 meV per atom in nine of ten, but about one magnetic run in fifty ended in another state."}, "notes": ["The moments are spins alone, and a site's is that within a sphere whose radius is about 0.4 of its atom's shortest bond.", "A label such as F2 counts that element's sites, in the structure's order.", "In our tests on five chlorides and bromides, the gap in r²SCAN with a U was up to 1.5 eV too narrow. We have tested no fluoride, whose gap may be several eV too narrow."], "caution": "Some of these results are doubtful; see the notes after them.", "values": {"magnetic_order": "antiferromagnetic", "kind_of_order_is_decided_in_this_method": true, "net_moment_μB_per_formula_unit": 0.0, "site_moments_μB": {"Fe": [4.03, -4.03], "F2": [0.09, -0.09], "F3": [0.11, -0.11], "F4": [0.12, -0.12]}, "list_of_orders": [{"order": "the ground state's order (spins opposed in all of the Fe–Fe pairs at 4.11 Å, none at 5.82 Å and all at 5.84 Å)", "energy_meV_per_magnetic_atom": -33}, {"order": "spins opposed in all of the Fe–Fe pairs at 4.11 Å, none at 5.82 Å and none at 5.84 Å", "energy_meV_per_magnetic_atom": -33}, {"order": "spins opposed in all of the Fe–Fe pairs at 4.11 Å, none at 5.82 Å and half at 5.84 Å", "energy_meV_per_magnetic_atom": -33}, {"order": "spins opposed in half of the Fe–Fe pairs at 4.11 Å, all at 5.82 Å and all at 5.84 Å", "energy_meV_per_magnetic_atom": -16.7}, {"order": "parallel spins", "energy_meV_per_magnetic_atom": 0}]}, "structure": {"cell": {"a": 7.529, "b": 5.816, "c": 12}, "sites": [["Rb", "4c", 0.0146, 0.25, 0.2231], ["Rb", "4c", 0.3452, 0.25, 0.9156], ["Fe", "4c", 0.336, 0.25, 0.564], ["F", "4a", 0, 0, 0], ["F", "4c", 0.2179, 0.25, 0.4207], ["F", "4c", 0.486, 0.25, 0.691], ["F", "8d", 0.1886, 0.0106, 0.6183]], "relaxed_in": "r²SCAN+U (U = 2.5 eV on Fe)", "starting_structure": "a measured one from the Crystallography Open Database"}, "ground_state": {"method": "r²SCAN+U", "program": "dft", "energy_above_hull_meV_per_atom": 0}, "notes_on_the_results": {"notes": ["By their coarse meshes of k-points, the list's energies can be several meV off.", "Spins are opposed in all of the Fe–Fe pairs at 4.11 Å and in none at 5.82 Å. The spins form alternating (011) layers, 1.9 to 3.3 Å apart. The pairs that F bridges at over 140° are Fe–F–Fe at 4.11 Å (180°), all opposed.", "This is the lowest state found from 11 collinear starts. The list's distances and energies, per Fe, are from rougher runs with fewer k-points, on the structure relaxed from parallel spins. With the full k-points, and relaxed only where that promised a gain, this state lies 33 meV per Fe below parallel spins. Relaxing this order promised next to no gain, so its structure is the one to which the parallel start relaxed. The list leaves out further states, from −16.7 up."]}}